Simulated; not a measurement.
{"formula": "Ti2CoCu", "space_group": "P4/mmm", "property": "electric field gradients and quadrupole couplings", "method": {"name": "r²SCAN", "program": "dft", "known_error": "In our tests on 74 crystals, none a known magnet or with a U, 83 quadrupole couplings lay typically 10% from the measured ones, but small ones can be far off, and in four salts with nearly degenerate d orbitals Fe's Mössbauer splittings were mostly 1.6 to 3 times too large."}, "notes": ["The gradients are for atoms at rest. Vzz is the tensor's principal value of largest size. A coupling is the size of eQVzz/h, for the isotope's tabulated quadrupole moment Q (Stone, IAEA, INDC(NDS)-0833, 2021).", "The gradients are those of the magnetic state, whose order, uneven filling of the orbitals or slight distortion can give a site a gradient or an asymmetry that the structure's symmetry forbids. Where it makes a site's atoms differ, the largest is given. An NQR line leaves out the hyperfine field of that order, which would split it.", "The remaining notes are on the crystal's structure and ground state.", "r²SCAN puts the magnetic metals Cr, Fe and Co too low in energy beside many of their compounds, so one that has been made can seem unstable, most of all where that element is among its competing phases.", "r²SCAN can give a metal moments that are too large, or that the real one lacks, and can choose the wrong order."], "caution": "Some of these results are doubtful; see the notes after them.", "structure": {"cell": {"a": 3.028, "c": 6.061}, "sites": [["Ti", "2g", 0, 0, 0.2436], ["Co", "1c", 0.5, 0.5, 0], ["Cu", "1d", 0.5, 0.5, 0.5]], "relaxed_in": "r²SCAN", "starting_structure": "a calculated one from the Alexandria database"}, "values": {"sites": {"Ti": {"Vzz_1e21_V_per_m2": 0.0}, "Co": {"Vzz_1e21_V_per_m2": -0.01}, "Cu": {"Vzz_1e21_V_per_m2": 0.2, "asymmetry": 0.0, "Vzz_axis": "along c", "isotope": "63Cu", "quadrupole_coupling_size_MHz": 1.04, "highest_NQR_line_MHz": 0.519}}}, "ground_state": {"method": "r²SCAN", "program": "dft", "energy_above_hull_meV_per_atom": 51, "magnetic_order": "ferrimagnetic"}, "notes_on_the_results": {"notes": ["By Löwdin's projections, Cu's d orbitals hold 9.64 electrons, and dxy + dx²−y² − (dxz + dyz)/2 − dz² is 0.00, with z along the axis of Vzz. These counts move charge from anions to cations, so they compare only between sites with like neighbours, and to about 0.03 electron. A positive imbalance makes Vzz more positive, but uneven p orbitals, which aren't counted, often outweigh it.", "At Ti, Vzz is under 0.005 in size, and is counted as zero.", "At Co, a coarser mesh of k-points may change the gradient by up to a quarter, or by 0.04 × 10²¹ V/m² where it is small.", "At Co the asymmetry comes out as 0.00, and 59Co's coupling and highest NQR line as 0.064 and 0.014 MHz. Only Vzz is given as a value, and it shows only that the gradient is near zero, since in a metal so small a one may be mostly the k-mesh's noise."]}, "run_times": {"this_property": ["r²SCAN single point with electric field gradients, 2 runs (4 atoms, spin-polarised): 41 s (7,056 k-points) and 89 s (17,576 k-points) on 16 vCPUs (AMD EPYC).", "r²SCAN single point (4 atoms, 3,872 k-points, spin-polarised): 1.7 min on 4 vCPUs (AMD EPYC).", "Together these used 41 vCPU-minutes."]}}